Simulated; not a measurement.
{"material": "A free film of tetragonal (P4₂/nmc) ZrO2 with (101) faces, 6 layers of cations thick, at its crystal's own lattice, bare, doped with 1 × (2 Y for Zr and 1 O vacancy) in the cell", "series": ["A free film of a compound in the phase tetragonal (P4₂/nmc) with (101) faces, 6 layers of cations thick, at its crystal's own lattice, bare, doped with 1 × (2 Y for the host's cation and 1 O vacancy) in the cell. What changes is the compound.", "A free film of ZrO2, 6 layers of cations thick, with 4 in each, at its crystal's own lattice, doped with 1 × (2 Y for Zr and 1 O vacancy) in the cell. What changes is the phase and its face.", "A free film of tetragonal (P4₂/nmc) ZrO2 with (101) faces, 6 layers of cations thick, at its crystal's own lattice, bare, doped with 1 × (a dopant's neutral group) in the cell. What changes is the dopant.", "A free film of tetragonal (P4₂/nmc) ZrO2 with (101) faces, 6 layers of cations thick, at its crystal's own lattice, with both faces ended alike, doped with 1 × (2 Y for Zr and 1 O vacancy) in the cell. What changes is the ending.", "A free film of tetragonal (P4₂/nmc) ZrO2 with (101) faces, 6 layers of cations thick, at its crystal's own lattice, bare, doped with 1 × (2 Y for Zr and 1 O vacancy) in the cell. What changes is the cell, in which a larger one dilutes the dopants."], "method": "Plane-wave PAW DFT in VASP 6.6.1, with static nuclei and a 600 eV cutoff, on a neutral periodic film of Zr22Y2O47 with 14 Å of vacuum and a dipole correction. It was cut from the crystal's r²SCAN+rVV10 structure (indexed on a cell of 3.595, 3.595 and 5.204 Å at 90.0°, 90.0° and 90.0°), with a face of 7.189 × 7.275 Å at 60.4°. Energies are on a 1×2 k-mesh that is shifted off Γ. Levels are on a 2×2 one with Γ, which can miss a band's edge, and so are HSE06's energies, as differences from r²SCAN+rVV10's. One-shot HSE06 is HSE06's energy and levels on r²SCAN+rVV10's orbitals, without self-consistency. There is no vibrational energy, substrate or electrode. The cell has 24 cation sites, 4 in each layer, so the dopants aren't dilute. At each depth the learned potential PET-MAD, with an electrostatic term of ours, searched their sites and surroundings, from the undoped film's r²SCAN+rVV10 structure. The dopants stay in the named layers of cations, or for an anion beside them, and anything that only balances their charge may lie about a layer further. The middle is only 2 layers under a face's, so it isn't the bulk. It is both central layers, which dopants may share, so the sign of the vacuum's step there can depend on which the search took. r²SCAN+rVV10 relaxed the lowest few, with every atom free and steps from PET-MAD, and the other functionals' values are single points on the lowest that keeps the phase, or failing that the lowest. For the solution energy the undoped film takes up 2 cations of bixbyite Y2O3 and gives off 2 cations of monoclinic ZrO2. By our own mark, a doped film keeps its phase if the bonds of the half of its cations that lie furthest from the dopants are, as vectors, within 0.16 Å of the undoped film's on average.", "known_errors": ["r²SCAN+rVV10's segregation energies, against 4 estimated from annealed surfaces (Y in ZrO2 and Al2O3, Ca in MgO and Mg in Al2O3): 143% off on average (our mark is 50%), and 3 are too large in size; 4 of 4 have the right sign. This missed our marks. Their trends across dopants, and the solution energies, are unchecked.", "The crystals' ionisation energies in HSE06, one-shot or self-consistent, against 9 from photoemission on oxides and GaN: 7% off on average (our mark is 10%), and 3 are too large in size; the changes between them are 71% off (mark 50%), and 24 of 27 go the right way. This missed our marks.", "A search with twice the effort, from another seed, found a lower form, by over 0.05 eV a cell, in 3 of 35 of the dopants' depths that keep their phase. The largest gain was 1.05 eV a cell, or 70% of their mean solution energy.", "In PBEsol, Quantum ESPRESSO's energies for each area differ from VASP's by 1.1% on average, in 82 of our bare films.", "On average over the 319 of our bare ZrO2 films that had both, one-shot HSE06 differs from self-consistent HSE06 by 0.2% in the energy for each area, +0.05 eV (+0.6%) in the ionisation energy and +0.12 eV (+2.4%) in the gap.", "A dopant's own empty level may be further off. One-shot gaps are wider than self-consistent ones by 10% in TiO2, 32% in CeO2, and within 5% of them in our other compounds that had both.", "A doped film often has several nearly tied forms, and which is lowest can change the vacuum's step by 1 eV, or as much as its whole size."], "doubts": ["Some of these results are doubtful; see the notes after them."], "thickness_at_the_crystal's_density_nm": 1.77, "segregation_energy_eV_per_Y": {"about": "The film's energy with the dopants there, over that with them in its middle.", "in the top layer": {"r²SCAN+rVV10": -0.543, "r²SCAN": -0.528, "PBEsol": -0.463, "LDA": -0.462, "one-shot HSE06": -0.528, "methods_agree_on_the_sign": "yes"}, "in the second layer": {"r²SCAN+rVV10": -0.441, "r²SCAN": -0.44, "PBEsol": -0.404, "LDA": -0.405, "one-shot HSE06": -0.437, "methods_agree_on_the_sign": "yes"}}, "about_the_edges": "Against the vacuum beside each face. The film's own edges are its last filled and first empty levels, wherever in the film they lie.", "the_undoped_film's_own_edges_eV": {"r²SCAN+rVV10": {"top": {"ionisation_energy": 7.14, "electron_affinity": 2.93}, "bottom": {"ionisation_energy": 7.14, "electron_affinity": 2.93}, "gap": 4.21}, "one-shot HSE06": {"top": {"ionisation_energy": 7.88, "electron_affinity": 2.45}, "bottom": {"ionisation_energy": 7.88, "electron_affinity": 2.45}, "gap": 5.44}}, "about_the_sites": "Coordinations are Hoppe's effective ones, with their weighted bond lengths, and charges are Bader's. A vacancy's place is the undoped film's O site that is left over when the others are paired with the doped film's anions. Those often move so that two or more sites share the vacancy, and another of them, a few Å away, could then as well have been given.", "with_the_dopants": {"in the top layer": {"search": "PET-MAD relaxed 804 starts, of which 141 left the phase, and r²SCAN+rVV10 relaxed 4. Of PET-MAD's starts, 8 came from the forms that like dopants or hosts take. The others ended +0.03, +0.03 (out of the phase) and +0.04 eV from this one.", "r²SCAN+rVV10_change_in_the_bonds_far_from_them_A": 0.03, "that_change_in_each_layer_from_the_top_A": [0.48, 0.25, 0.07, 0.02, 0.02, 0.05], "solution_energy_eV_per_Y": {"r²SCAN+rVV10": -0.649, "r²SCAN": -0.652, "PBEsol": -0.632, "LDA": -0.64, "one-shot HSE06": -0.707, "methods_agree_on_the_sign": "yes"}, "change_from_the_undoped_film_in_the_top's_vacuum_over_the_bottom's_eV": {"r²SCAN+rVV10": -0.49, "r²SCAN": -0.49, "PBEsol": -0.49, "LDA": -0.49}, "the_film's_own_edges_eV": {"r²SCAN+rVV10": {"top": {"ionisation_energy": 6.58, "electron_affinity": 2.4}, "bottom": {"ionisation_energy": 7.06, "electron_affinity": 2.88}, "gap": 4.18}, "one-shot HSE06": {"top": {"ionisation_energy": 7.34, "electron_affinity": 1.91}, "bottom": {"ionisation_energy": 7.83, "electron_affinity": 2.39}, "gap": 5.44}}, "r²SCAN+rVV10_sites": [{"what": "Y", "depth_under_the_top_layer_A": -0.12, "coordination": 5.8, "bond_A": 2.266, "bader_charge_e": 2.24}, {"what": "Y", "depth_under_the_top_layer_A": 0.08, "distances_to_those_before_A": [3.63], "coordination": 6.6, "bond_A": 2.335, "bader_charge_e": 2.26}, {"what": "O vacancy", "depth_under_the_top_layer_A": 0.74, "distances_to_those_before_A": [2.21, 4.03]}]}, "in the second layer": {"search": "PET-MAD relaxed 805 starts, of which 96 left the phase, and r²SCAN+rVV10 relaxed 3. Of PET-MAD's starts, 9 came from the forms that like dopants or hosts take. The others ended +0.16 and +0.17 eV from this one.", "r²SCAN+rVV10_change_in_the_bonds_far_from_them_A": 0.03, "that_change_in_each_layer_from_the_top_A": [0.53, 0.31, 0.1, 0.04, 0.02, 0.01], "solution_energy_eV_per_Y": {"r²SCAN+rVV10": -0.547, "r²SCAN": -0.564, "PBEsol": -0.573, "LDA": -0.583, "one-shot HSE06": -0.616, "methods_agree_on_the_sign": "yes"}, "change_from_the_undoped_film_in_the_top's_vacuum_over_the_bottom's_eV": {"r²SCAN+rVV10": -1.03, "r²SCAN": -1.03, "PBEsol": -0.95, "LDA": -0.95}, "the_film's_own_edges_eV": {"r²SCAN+rVV10": {"top": {"ionisation_energy": 6.11, "electron_affinity": 1.98}, "bottom": {"ionisation_energy": 7.15, "electron_affinity": 3.01}, "gap": 4.14}, "one-shot HSE06": {"top": {"ionisation_energy": 6.85, "electron_affinity": 1.49}, "bottom": {"ionisation_energy": 7.89, "electron_affinity": 2.52}, "gap": 5.37}}, "r²SCAN+rVV10_sites": [{"what": "Y", "depth_under_the_top_layer_A": 2.93, "coordination": 7.6, "bond_A": 2.331, "bader_charge_e": 2.26}, {"what": "Y", "depth_under_the_top_layer_A": 2.98, "distances_to_those_before_A": [3.63], "coordination": 7.6, "bond_A": 2.317, "bader_charge_e": 2.26}, {"what": "O vacancy", "depth_under_the_top_layer_A": 0.73, "distances_to_those_before_A": [4.05, 4.22]}]}, "in the middle": {"search": "PET-MAD relaxed 704 starts, of which 638 left the phase, and r²SCAN+rVV10 relaxed 3. Of PET-MAD's starts, 11 came from the forms that like dopants or hosts take. The others ended -0.19 (out of the phase) and +0.00 eV from this one.", "r²SCAN+rVV10_change_in_the_bonds_far_from_them_A": 0.12, "that_change_in_each_layer_from_the_top_A": [0.04, 0.08, 0.27, 0.45, 0.21, 0.22], "solution_energy_eV_per_Y": {"r²SCAN+rVV10": -0.106, "r²SCAN": -0.124, "PBEsol": -0.169, "LDA": -0.178, "one-shot HSE06": -0.179, "methods_agree_on_the_sign": "yes"}, "change_from_the_undoped_film_in_the_top's_vacuum_over_the_bottom's_eV": {"r²SCAN+rVV10": 0.05, "r²SCAN": 0.05, "PBEsol": 0.05, "LDA": 0.05}, "the_film's_own_edges_eV": {"r²SCAN+rVV10": {"top": {"ionisation_energy": 7.14, "electron_affinity": 2.9}, "bottom": {"ionisation_energy": 7.09, "electron_affinity": 2.85}, "gap": 4.24}, "one-shot HSE06": {"top": {"ionisation_energy": 7.88, "electron_affinity": 2.41}, "bottom": {"ionisation_energy": 7.83, "electron_affinity": 2.35}, "gap": 5.47}}, "r²SCAN+rVV10_sites": [{"what": "Y", "depth_under_the_top_layer_A": 8.83, "coordination": 7.5, "bond_A": 2.323, "bader_charge_e": 2.26}, {"what": "Y", "depth_under_the_top_layer_A": 5.96, "distances_to_those_before_A": [3.58], "coordination": 7.7, "bond_A": 2.331, "bader_charge_e": 2.26}, {"what": "O vacancy", "depth_under_the_top_layer_A": 8.26, "distances_to_those_before_A": [4.04, 4.27]}]}}, "r²SCAN+rVV10_structure_with_the_dopants_in_the_top_layer": {"cell_A": [[7.189, 0.0, 0.0], [3.595, 6.325, 0.0], [0.0, 0.0, 30.6]], "fractional_positions": {"O": "0.0963 0.2837 0.7709; 0.6541 0.7616 0.7634; 0.6570 0.2367 0.7629; 0.0613 0.7974 0.7592; 0.2800 0.9503 0.7172; 0.2850 0.4275 0.7122; 0.8052 0.4183 0.7098; 0.9073 0.6755 0.6765; 0.9572 0.0619 0.6693; 0.4432 0.6289 0.6668; 0.4855 0.0715 0.6664; 0.1049 0.3019 0.6296; 0.6128 0.2929 0.6222; 0.1248 0.7338 0.6140; 0.6424 0.7426 0.6128; 0.2652 0.9689 0.5776; 0.7746 0.9646 0.5712; 0.8108 0.3975 0.5663; 0.3079 0.3942 0.5662; 0.4437 0.6264 0.5275; 0.9453 0.6243 0.5261; 0.4687 0.0589 0.5167; 0.9818 0.0600 0.5166; 0.6109 0.2885 0.4785; 0.1123 0.2882 0.4779; 0.6462 0.7199 0.4689; 0.1471 0.7208 0.4688; 0.7812 0.9498 0.4303; 0.2821 0.9486 0.4299; 0.8133 0.3842 0.4203; 0.3146 0.3848 0.4203; 0.9517 0.6103 0.3815; 0.4517 0.6103 0.3813; 0.4818 0.0485 0.3727; 0.9818 0.0483 0.3726; 0.1183 0.2739 0.3324; 0.6181 0.2742 0.3324; 0.6506 0.7141 0.3242; 0.1509 0.7141 0.3241; 0.7904 0.9365 0.2866; 0.2900 0.9368 0.2864; 0.8183 0.3735 0.2783; 0.3180 0.3735 0.2783; 0.4572 0.5986 0.2358; 0.9571 0.5987 0.2358; 0.4884 0.0458 0.2291; 0.9879 0.0460 0.2291", "Y": "0.4443 0.1079 0.7455; 0.4580 0.6031 0.7391", "Zr": "0.9565 0.5895 0.7415; 0.9625 0.1162 0.7409; 0.2866 0.9428 0.6475; 0.2953 0.4367 0.6454; 0.7794 0.4486 0.6432; 0.7869 0.9385 0.6379; 0.1251 0.7635 0.5465; 0.6228 0.2691 0.5460; 0.1285 0.2572 0.5459; 0.6274 0.7628 0.5451; 0.9648 0.5852 0.4498; 0.4638 0.5852 0.4492; 0.9632 0.0876 0.4492; 0.4613 0.0884 0.4490; 0.8012 0.9095 0.3538; 0.3010 0.9099 0.3537; 0.7976 0.4156 0.3520; 0.2973 0.4158 0.3518; 0.6357 0.2333 0.2598; 0.1355 0.2335 0.2597; 0.6332 0.7486 0.2560; 0.1330 0.7488 0.2559"}}, "notes_on_the_results": {"doubts": ["The film with the dopants in the middle is only metastable. Another, in which the bonds far from them change by 0.43 Å, lies 0.19 eV a cell lower in r²SCAN+rVV10. No barrier towards the lower film was calculated, so this one may only rest on a shoulder on the way there.", "The undoped film may have such a lower form too, whether or not its own record has found one, so this doesn't show that the dopants cause it."]}, "run_times": ["a crystal's r²SCAN+rVV10 relaxation in VASP, with steps from PET-MAD, 2 runs (12 atoms): 274 to 305 s each on 16 vCPUs (AMD EPYC).", "a search of the faces with the learned potential PET-MAD, 2 runs (72 atoms): 197 to 273 s each on 16 vCPUs (Intel Xeon).", "a film's r²SCAN+rVV10 relaxation in VASP, with steps from PET-MAD, 11 runs (71 to 72 atoms): 1,422 to 3,235 s each on 16 vCPUs (AMD EPYC, Intel Xeon).", "a search of the dopants' sites with the learned potential PET-MAD, 12 runs (71 atoms): 373 to 799 s each on 32 vCPUs (AMD EPYC, Intel Xeon).", "a search of the dopants' sites with the learned potential PET-MAD, 6 runs (71 atoms): 87 to 217 s each on 8 vCPUs (AMD EPYC, Intel Xeon).", "a film's single points in VASP, in r²SCAN+rVV10, r²SCAN, PBEsol and the LDA, with Bader's charges by critic2, 4 runs (71 to 72 atoms): 1,068 to 2,223 s each on 16 vCPUs (AMD EPYC).", "a film's one-shot HSE06 single point in VASP, after one in r²SCAN+rVV10, 4 runs (71 to 72 atoms): 1,350 to 3,060 s each on 32 vCPUs (AMD EPYC, Intel Xeon).", "a crystal's single points in VASP, in r²SCAN+rVV10, r²SCAN, PBEsol and the LDA, with Bader's charges by critic2 (12 atoms): 263 s on 8 vCPUs (AMD EPYC).", "a crystal's one-shot HSE06 single point in VASP, after one in r²SCAN+rVV10, 2 runs (12 atoms): 197 to 312 s each on 8 vCPUs (AMD EPYC).", "a crystal's r²SCAN+rVV10 relaxation in VASP, with steps from PET-MAD (40 atoms): 1,171 s on 32 vCPUs (AMD EPYC).", "a crystal's single points in VASP, in r²SCAN+rVV10, r²SCAN, PBEsol and the LDA, with Bader's charges by critic2 (40 atoms): 1,337 s on 32 vCPUs (AMD EPYC).", "a crystal's one-shot HSE06 single point in VASP, after one in r²SCAN+rVV10 (40 atoms): 751 s on 16 vCPUs (AMD EPYC).", "a crystal's single points in VASP, in r²SCAN+rVV10, r²SCAN, PBEsol and the LDA, with Bader's charges by critic2 (12 atoms): 179 s on 16 vCPUs (AMD EPYC)."]}